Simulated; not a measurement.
{"formula": "Ca4Ga3", "space_group": "R-3m", "property": "orbital make-up of the electronic states", "method": {"name": "r²SCAN, with Löwdin's projections of the states", "program": "our DFT code", "known_error": "In our tests on 61 crystals, our DFT code and VASP agreed within 0.05 eV on a centre and 1 point on a share nine times in ten, but another choice of orbitals often changes a share by 10 to 60% of itself, and typically moves a centre by 0.1 eV, or by 0.3 for an early metal's d and 0.7 for a metal's p."}, "notes": ["Our DFT code projects the states on free atoms' orbitals, made orthogonal by Löwdin's method, and our own script averages over energy, so counts and shares are approximate.", "A shell's centre is the mean energy of the middle 80% of its filled states, over all its element's atoms, and its marks are the means around their 10% and 90% points. Its count includes its share of the bonds, so a formally empty shell has one too.", "Energies are from the Fermi level, and states are counted down to −17 eV. A shell may have gaps between its marks, so its centre is a mean and needn't be a level. Weight in a distant band can pull a mark far out, and the centre too.", "Densities of states are of both spins, and are converged to about 5%, except beside narrow peaks and in dips. Those at the Fermi level are averaged over about 0.1 eV, so beside a steep edge they take in its tail.", "The rest of the states lies in shells that aren't named, such as most elements' outer s, or in no orbital, as between the atoms. Most metals' empty p shells aren't projected on, so their neighbours' counts and shares take in part of that weight.", "The empty d shell of Ca is projected on for the shares, and not for the counts.", "The d shell of Ca is wide enough to take in part of the neighbours' states, so its weight at the Fermi level can be too high."], "structure": {"cell": {"a": 5.145, "c": 25.381}, "sites": [["Ca", "6c", 0, 0, 0.1246], ["Ca", "6c", 0, 0, 0.375], ["Ga", "3a", 0, 0, 0], ["Ga", "6c", 0, 0, 0.2516]], "relaxed_in": "r²SCAN", "starting_structure": "a calculated one from the Alexandria database"}, "values": {"filled_shells": {"Ga 4s": {"electrons_per_atom": 1.6, "centre_eV": -5.76, "lower_mark_eV": -6.9, "upper_mark_eV": -3.2}, "Ga 4p": {"electrons_per_atom": 3.0, "centre_eV": -1.2, "lower_mark_eV": -3.2, "upper_mark_eV": -0.2}}, "states_at_the_fermi_level_per_eV_per_atom": 0.52, "mean_states_per_eV_per_atom_in_ranges_from_the_fermi_level": {"−1.5 to 0 eV": 0.71, "−0.3 to 0 eV": 0.9, "0 to 0.3 eV": 0.49, "0 to 1.5 eV": 0.52}, "shares_at_the_fermi_level_percent": {"Ga 4p": 60, "Ca 3d": 30, "Ga 4s": 3, "the rest": 7}, "states_at_the_fermi_level_per_eV_per_atom_of_its_element": {"Ca 3d": 0.27, "Ga 4s": 0.041, "Ga 4p": 0.72}}, "ground_state": {"method": "r²SCAN", "program": "our DFT code", "energy_above_hull_meV_per_atom": 89, "magnetic_order": "none"}, "notes_on_the_results": {"notes": ["Within 1.5 eV of the Fermi level the density of states, per eV and atom and averaged over about 0.1 eV, is highest (1.21) at −1.15 eV. It stays above half of that from −1.33 to −0.88 eV. Within 1.5 eV of the Fermi level it is lowest (0.31) at −0.60 eV."]}, "run_times": {"this_property": ["Our DFT code, r²SCAN single point with density of states, 2 runs (7 atoms, 8×8×8 k-mesh, 15×15×15 k-mesh for the density of states): 23 to 24 s each on 16 vCPUs (AMD EPYC).", "Of these, the runs added for the analysis of the shells (methods run: r²SCAN) used 6.1 vCPU-minutes.", "Of these, the runs added for the analysis of the Fermi level (methods run: r²SCAN) used 6.4 vCPU-minutes.", "A calculation may also rest on runs that weren't added for it."]}}